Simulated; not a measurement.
{"material": "P6/mmm ThNi₂(10-11) on R-3m Bi₃Se₄(0001)", "family": "joints between two conductors", "design": {"substrate": "Bi3Se4", "film": "ThNi2", "fit": 1}, "method": "One abrupt interface between two stoichiometric slabs in vacuum, at 0 K, with the film strained to the substrate. Indices are on the axes of each space group's standard setting. Each crystal was relaxed beforehand in r²SCAN+rVV10 in VASP. The learned potential PET-MAD ranked its faces and endings, and with D3 chose the arrangement, and but for magnetic metals and some other magnets set the film's thinning and inner displacements and each slab's far face, which DFT holds as they are. r²SCAN+rVV10 in our DFT code (PAW, 480 eV, dipole correction) relaxed up to 6 Å on each side of the interface, and the same atoms of each slab alone, for up to three pairs of endings. The values are those of the pair with the highest work of separation less the cost of its two cuts, which is the potential's less what the bare slabs gain in DFT.", "check_against_measurements": {"summary": "The works were compared with published values for 30 pairs. The 6 pairs of solid elements, whose values rest on estimated surface energies, were 0.27 J/m² off (root mean square), but the 24 of a metal on a carbide, nitride or boride, mostly measured as liquid drops and then raised by 28% (the median by which the solid metals' calculated surface energies exceed their liquids' measured surface tensions), were 1.3 J/m² too high on average, and their differences hardly beat predicting none (1.15 against 1.26 J/m²). The work functions of 41 faces, nearly all of elements, were 0.31 eV off, and 0.11 eV too low on average. Works between other compounds, and the distance, are unchecked. About a fifth of the library was added after this comparison: most of its magnets, ordered alloys and semimetals, every crystal of over 24 atoms, and those with Pr, Nd or a noble gas.", "properties": {"work of separation": {"bar": "missed, with an error in a change of 1.18 J/m², against a bar of 0.45 and 1.44 for predicting no change", "least_change_taken_as_resolved": "1.45 J/m²"}, "contact potential": {"bar": "missed, with an error in a change of 0.41 eV, against a bar of 0.30 and 0.82 for predicting no change", "least_change_taken_as_resolved": "0.45 eV"}}}, "warnings": ["Nothing tests how far the two crystals would react in time, or whether this interface could be grown. Other faces, endings or oxygen contents can give very different values."], "caution": "Some of these results are doubtful; see the notes after them.", "substrate": {"formula": "Bi3Se4", "space_group": "R-3m", "lattice_lengths_A": [4.327, 4.327, 37.874], "face": "(0001)", "cells_in_the_ending": 1, "outer_planes_before_relaxing": "Se, Bi at 1.4 Å", "on_the_relaxed_bare_face": "each element's outermost atom lies at a depth of 0.0 Å for Se and 1.4 Å for Bi", "bare_work_function_eV": 4.72}, "film": {"formula": "ThNi2", "space_group": "P6/mmm", "lattice_lengths_A": [4.066, 4.066, 3.759], "face": "(10-11)", "cells_in_the_ending": 1, "outer_planes_before_relaxing": "Ni, Th at 0.4 Å, Ni at 0.9 Å, Ni at 2.6 Å", "on_the_relaxed_bare_face": "each element's outermost atom lies at a depth of 0.0 Å for Ni and 0.1 Å for Th", "note": "The lattice lengths are the unstrained crystal's, and the bare levels the strained film's.", "bare_work_function_eV": 3.38}, "fit": "7 cells of ThNi₂(10-11) on 9 of Bi₃Se₄(0001), with [4-51-3] along [41-50], in 145.9 Å² and 168 atoms; the film is strained by +0.7% and −1.1% in the plane and +0.5% along its normal", "values": {"work_of_separation_J_per_m2": 2.22, "shortest_distance_across_A": 2.31, "contact_potential_eV": -1.34}, "standard_errors": {}, "definitions": {"work_of_separation_J_per_m2": "The energy to part the interface into two relaxed slabs, with the film still strained.", "shortest_distance_across_A": "The shortest distance between an atom of the substrate and one of the film.", "contact_potential_eV": "The film's work function less the substrate's, on the bare faces that join."}, "search": ["the learned potential PET-MAD, with D3's dispersion, relaxed 32 placings, and has a work of separation of 2.40 J/m² for this one", "Bi₃Se₄ ends, before relaxing and in one cell of its face, in Se, Bi at 1.4 Å", "ThNi₂ ends, before relaxing and in one cell of its face, in Ni, Th at 0.4 Å, Ni at 0.9 Å, Ni at 2.6 Å"], "other_endings": [], "bonding": "shortest distance across 2.31 Å (Ni–Se, the film's atom first); contacts within 1.17 times their covalent radii and 0.7 Å of both atoms' shortest: Ni–Se 12.3 per nm² at 2.31–2.56 Å, Ni–Bi 2.1 per nm² at 2.64–2.72 Å, Th–Se 10.3 per nm² at 2.91–3.06 Å, Th–Bi 1.4 per nm² at 3.38–3.59 Å", "structure": {"cell_A": [[-2.164, 11.242, 0.0], [-12.981, 0.0, 0.0], [0.0, 0.0, 38.4]], "symbols": "Se Bi Se Bi Se Bi Se Se Bi Se Bi Se Bi Se Se Bi Se Bi Se Bi Se Se Bi Se Bi Se Bi Se Se Bi Se Bi Se Bi Se Se Bi Se Bi Se Bi Se Se Bi Se Bi Se Bi Se Se Bi Se Bi Se Bi Se Se Bi Se Bi Se Bi Se Ni Th Ni Ni Th Ni Ni Th Ni Ni Th Ni Ni Th Ni Ni Th Ni Ni Th Ni Ni Th Ni Ni Th Ni Ni Th Ni Ni Th Ni Ni Th Ni Ni Th Ni Ni Th Ni Ni Th Ni Ni Th Ni Ni Th Ni Ni Th Ni Ni Th Ni Ni Th Ni Ni Th Ni Ni Th Ni Ni Th Ni Ni Th Ni Ni Th Ni Ni Th Ni Ni Th Ni Ni Th Ni Ni Th Ni Ni Th Ni Ni Th Ni Ni Th Ni Ni Th Ni Ni Th Ni Ni Th Ni", "substrate_atoms": 63, "positions_from_the_learned_potential_A": [[-6.49, 3.75, 7.6], [-8.65, 2.5, 9.0], [-6.49, 1.25, 10.98], [-8.65, -0.0, 12.61], [-8.68, 2.53, 14.15], [-4.57, 0.07, 16.53], [-9.2, 8.83, 19.39], [-8.66, 7.5, 7.6], [-10.82, 6.25, 9.0], [-8.65, 5.0, 10.98], [-10.82, 3.75, 12.61], [-10.76, 6.21, 14.18], [-6.87, 3.73, 16.71], [-9.9, 3.11, 19.19], [-8.66, 0.0, 7.6], [-12.98, 9.99, 9.0], [-10.82, 8.74, 10.98], [-12.98, 7.49, 12.61], [-13.03, 9.97, 14.16], [-6.88, 8.38, 17.37], [-11.56, 6.48, 18.08], [-2.17, 3.75, 7.6], [-4.33, 2.5, 9.0], [-2.16, 1.25, 10.98], [-4.33, -0.0, 12.61], [-4.31, 2.53, 14.11], [-1.47, 0.68, 16.66], [-3.89, 10.72, 19.34], [-4.33, 7.5, 7.6], [-6.49, 6.25, 9.0], [-4.33, 5.0, 10.98], [-6.49, 3.75, 12.61], [-6.5, 6.24, 14.1], [-3.97, 4.93, 17.49], [-4.25, 2.51, 19.67], [-4.33, 0.0, 7.6], [-8.65, 9.99, 9.0], [-6.49, 8.74, 10.98], [-8.65, 7.49, 12.61], [-8.7, 9.98, 14.07], [-4.09, 7.74, 16.47], [-6.81, 5.6, 19.56], [-10.82, 3.75, 7.6], [-12.98, 2.5, 9.0], [-10.82, 1.25, 10.98], [0.0, 0.0, 12.61], [-13.03, 2.44, 14.14], [-7.41, 0.73, 17.61], [-13.43, 10.79, 18.03], [-12.98, 7.5, 7.6], [-2.16, 6.25, 9.0], [-12.98, 5.0, 10.98], [-2.16, 3.75, 12.61], [-2.08, 6.28, 14.12], [-10.0, 4.6, 16.64], [-13.5, 2.94, 17.9], [-0.0, 0.0, 7.6], [-4.33, 9.99, 9.0], [-2.16, 8.74, 10.98], [-4.33, 7.49, 12.61], [-4.31, 10.07, 14.08], [-14.08, 8.54, 16.53], [-1.5, 7.5, 19.34], [-4.47, 2.3, 30.8], [-7.24, 2.69, 30.71], [-4.84, 4.58, 30.37], [-6.32, 0.88, 28.75], [-4.01, 2.72, 28.14], [-6.97, 2.94, 27.78], [-5.74, 3.97, 26.08], [-6.2, 1.01, 25.64], [-3.87, 2.86, 25.21], [-2.5, 3.99, 23.66], [-5.58, 3.93, 23.26], [-6.44, 0.73, 22.26], [-3.36, 3.34, 21.65], [-6.86, 10.81, 19.93], [-4.64, 4.86, 20.16], [-9.72, 0.69, 30.8], [-12.49, 1.08, 30.71], [-10.09, 2.97, 30.37], [-13.73, 10.52, 28.75], [-9.26, 1.12, 28.14], [-12.22, 1.33, 27.78], [-11.0, 2.37, 26.08], [-13.62, 10.64, 25.64], [-9.13, 1.25, 25.21], [-8.09, 2.28, 23.19], [-11.09, 2.26, 23.36], [-13.67, 10.62, 22.1], [-9.39, 0.84, 21.37], [-11.95, 9.37, 20.08], [-9.74, 3.36, 21.55], [-6.94, 5.51, 30.8], [-9.71, 5.9, 30.71], [-7.31, 7.79, 30.37], [-8.79, 4.09, 28.75], [-6.48, 5.93, 28.14], [-9.44, 6.15, 27.78], [-8.22, 7.19, 26.08], [-8.67, 4.22, 25.64], [-6.34, 6.07, 25.21], [-5.06, 7.14, 23.53], [-8.24, 7.3, 23.29], [-8.12, 4.63, 22.67], [-6.23, 6.19, 21.73], [-7.2, 2.7, 20.31], [-7.12, 7.93, 20.06], [-12.19, 3.91, 30.8], [-1.98, 4.29, 30.71], [-12.57, 6.18, 30.37], [-1.06, 2.49, 28.75], [-11.73, 4.33, 28.14], [-1.72, 4.55, 27.78], [-13.47, 5.58, 26.08], [-0.94, 2.61, 25.64], [-11.6, 4.47, 25.21], [-10.41, 5.24, 23.17], [-13.4, 5.65, 23.2], [-0.95, 2.64, 22.18], [-12.08, 4.28, 21.41], [-12.21, 1.46, 20.11], [-12.52, 6.42, 20.24], [-9.41, 8.72, 30.8], [-12.18, 9.11, 30.71], [-9.78, 11.0, 30.37], [-11.26, 7.31, 28.75], [-8.95, 9.15, 28.14], [-11.92, 9.36, 27.78], [-10.69, 10.4, 26.08], [-11.14, 7.43, 25.64], [-8.82, 9.28, 25.21], [-7.48, 10.27, 23.48], [-10.68, 10.45, 23.24], [-11.34, 7.37, 22.27], [-8.62, 9.38, 21.59], [-9.76, 5.96, 20.32], [-9.62, 11.18, 20.12], [-1.69, 7.12, 30.8], [-4.46, 7.51, 30.71], [-2.06, 9.39, 30.37], [-3.53, 5.7, 28.75], [-14.21, 7.54, 28.14], [-4.19, 7.76, 27.78], [-2.96, 8.79, 26.08], [-3.42, 5.83, 25.64], [-14.07, 7.68, 25.21], [-12.84, 8.77, 23.54], [-2.93, 8.82, 23.2], [-3.58, 5.76, 22.25], [-13.86, 8.04, 21.56], [-1.69, 4.59, 19.98], [-14.76, 9.78, 19.95], [-4.16, 10.33, 30.8], [-6.93, 10.72, 30.71], [-2.37, 1.36, 30.37], [-6.01, 8.91, 28.75], [-3.7, 10.75, 28.14], [-6.66, 10.97, 27.78], [-3.27, 0.76, 26.08], [-5.89, 9.04, 25.64], [-3.56, 10.89, 25.21], [-0.16, 0.66, 23.52], [-3.21, 0.78, 23.17], [-6.07, 8.84, 22.14], [-3.17, 10.99, 21.59], [-4.4, 7.68, 19.96], [-2.39, 1.42, 20.57]], "relaxed_positions_A": [[-6.49, 3.75, 7.6], [-8.65, 2.5, 9.0], [-6.49, 1.25, 10.98], [-8.65, 0.0, 12.61], [-8.67, 2.51, 14.17], [-4.62, 0.07, 16.43], [-9.25, 8.8, 19.33], [-8.66, 7.5, 7.6], [-10.82, 6.25, 9.0], [-8.65, 5.0, 10.98], [-10.82, 3.75, 12.61], [-10.74, 6.18, 14.21], [-6.81, 3.81, 16.57], [-9.84, 3.09, 19.22], [-8.66, 0.0, 7.6], [-12.98, 9.99, 9.0], [-10.82, 8.74, 10.98], [-12.98, 7.49, 12.61], [-13.02, 9.96, 14.18], [-6.76, 8.43, 17.44], [-11.58, 6.34, 18.02], [-2.17, 3.75, 7.6], [-4.33, 2.5, 9.0], [-2.16, 1.25, 10.98], [-4.33, 0.0, 12.61], [-4.31, 2.55, 14.13], [-1.52, 0.63, 16.73], [-3.93, 10.7, 19.37], [-4.33, 7.5, 7.6], [-6.49, 6.25, 9.0], [-4.33, 5.0, 10.98], [-6.49, 3.75, 12.61], [-6.51, 6.23, 14.11], [-3.96, 4.97, 17.55], [-4.25, 2.51, 19.66], [-4.33, 0.0, 7.6], [-8.65, 9.99, 9.0], [-6.49, 8.74, 10.98], [-8.65, 7.49, 12.61], [-8.72, 9.96, 14.09], [-4.08, 7.7, 16.33], [-6.8, 5.6, 19.6], [-10.82, 3.75, 7.6], [-12.98, 2.5, 9.0], [-10.82, 1.25, 10.98], [0.0, 0.0, 12.61], [-13.03, 2.44, 14.15], [-7.36, 0.85, 17.6], [-13.44, 10.73, 18.05], [-12.98, 7.5, 7.6], [-2.16, 6.25, 9.0], [-12.98, 5.0, 10.98], [-2.16, 3.75, 12.61], [-2.03, 6.23, 14.13], [-10.03, 4.46, 16.6], [-13.5, 2.89, 17.89], [-0.0, 0.0, 7.6], [-4.33, 9.99, 9.0], [-2.16, 8.74, 10.98], [-4.33, 7.49, 12.61], [-4.3, 10.09, 14.08], [-14.03, 8.45, 16.52], [-1.51, 7.51, 19.26], [-4.54, 2.27, 30.86], [-7.32, 2.66, 30.78], [-4.92, 4.55, 30.43], [-6.39, 0.85, 28.82], [-4.08, 2.69, 28.2], [-7.05, 2.91, 27.84], [-5.82, 3.94, 26.14], [-6.28, 0.98, 25.71], [-3.95, 2.83, 25.28], [-2.53, 3.92, 23.69], [-5.55, 3.98, 23.3], [-6.51, 0.72, 22.28], [-3.33, 3.35, 21.63], [-6.92, 10.81, 19.99], [-4.6, 4.91, 20.2], [-9.8, 0.66, 30.86], [-12.57, 1.05, 30.78], [-10.17, 2.94, 30.43], [-13.81, 10.49, 28.82], [-9.34, 1.09, 28.2], [-12.3, 1.3, 27.84], [-11.08, 2.34, 26.14], [-13.69, 10.61, 25.71], [-9.2, 1.22, 25.28], [-8.09, 2.3, 23.3], [-11.11, 2.27, 23.37], [-13.68, 10.6, 22.16], [-9.36, 0.85, 21.44], [-11.98, 9.37, 20.2], [-9.73, 3.4, 21.58], [-7.02, 5.48, 30.86], [-9.79, 5.87, 30.78], [-7.39, 7.76, 30.43], [-8.87, 4.06, 28.82], [-6.56, 5.9, 28.2], [-9.52, 6.12, 27.84], [-8.29, 7.16, 26.14], [-8.75, 4.19, 25.71], [-6.42, 6.04, 25.28], [-5.1, 7.11, 23.59], [-8.26, 7.32, 23.3], [-8.09, 4.65, 22.73], [-6.24, 6.18, 21.76], [-7.16, 2.72, 20.4], [-7.13, 7.95, 20.07], [-12.27, 3.88, 30.86], [-2.06, 4.26, 30.78], [-12.64, 6.15, 30.43], [-1.14, 2.46, 28.82], [-11.81, 4.3, 28.2], [-1.79, 4.51, 27.84], [-13.55, 5.55, 26.14], [-1.02, 2.58, 25.71], [-11.68, 4.44, 25.28], [-10.38, 5.23, 23.26], [-13.44, 5.6, 23.23], [-0.93, 2.59, 22.2], [-12.05, 4.31, 21.41], [-12.15, 1.46, 20.13], [-12.5, 6.4, 20.16], [-9.49, 8.69, 30.86], [-12.26, 9.08, 30.78], [-9.86, 10.97, 30.43], [-11.34, 7.27, 28.82], [-9.03, 9.12, 28.2], [-11.99, 9.33, 27.84], [-10.77, 10.37, 26.14], [-11.22, 7.4, 25.71], [-8.89, 9.25, 25.28], [-7.55, 10.26, 23.51], [-10.72, 10.43, 23.29], [-11.39, 7.29, 22.27], [-8.68, 9.4, 21.55], [-9.72, 5.97, 20.27], [-9.65, 11.21, 20.09], [-1.76, 7.09, 30.86], [-4.53, 7.48, 30.78], [-2.13, 9.36, 30.43], [-3.61, 5.67, 28.82], [-14.28, 7.51, 28.2], [-4.27, 7.73, 27.84], [-3.04, 8.76, 26.14], [-3.5, 5.8, 25.71], [-14.15, 7.65, 25.28], [-12.89, 8.69, 23.55], [-2.95, 8.84, 23.24], [-3.48, 5.81, 22.31], [-13.95, 7.88, 21.55], [-1.63, 4.59, 19.98], [-14.77, 9.76, 20.0], [-4.24, 10.3, 30.86], [-7.01, 10.69, 30.78], [-2.44, 1.33, 30.43], [-6.08, 8.88, 28.82], [-3.78, 10.72, 28.2], [-6.74, 10.94, 27.84], [-3.35, 0.73, 26.14], [-5.97, 9.01, 25.71], [-3.64, 10.86, 25.28], [-0.18, 0.62, 23.59], [-3.21, 0.78, 23.2], [-6.08, 8.84, 22.2], [-3.12, 11.07, 21.57], [-4.35, 7.66, 20.07], [-2.45, 1.38, 20.61]], "largest_force_eV_per_A": 0.046}, "notes_on_the_results": {"warnings": ["The joined cell has rearranged, moving an atom of Bi in Bi₃Se₄ by 4.3 Å and an atom of Ni in ThNi₂ by 2.1 Å, and another search could end elsewhere.", "The crystals have begun to react or mix, and the values include that. These atoms have lost at least half of their shortest bonds to their own crystal, and are bonded to the other: 3 Bi of Bi₃Se₄ (from Se to Th), 5 Se of Bi₃Se₄ (from Bi to Ni), 3 Bi of Bi₃Se₄ (from Se to Ni) and 1 Se of Bi₃Se₄ (from Bi to Th).", "In the joined cell, through much of the slab of Bi₃Se₄, some distances between neighbours have changed by about 1.1 Å beyond any strain, so it may no longer have the structure that is named."]}, "run_times": ["structure search with the learned potential PET-MAD and D3 (168 atoms): 427 s on 16 vCPUs (AMD EPYC).", "r²SCAN+rVV10 relaxation of a slab in our DFT code, 3 runs (63 to 168 atoms): 46 to 1,118 s each on 16 vCPUs (Intel Xeon).", "r²SCAN+rVV10 single point of a slab in our DFT code (168 atoms): 715 s on 60 vCPUs (Intel Xeon).", "r²SCAN+rVV10 single point of a slab in our DFT code, 2 runs (63 to 105 atoms): 65 to 660 s each on 16 vCPUs (AMD EPYC, Intel Xeon)."]}